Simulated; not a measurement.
{"formula": "Sc2V2C3", "space_group": "C2/m", "property": "orbital make-up of the electronic states", "method": {"name": "r²SCAN, with Löwdin's projections of the states", "program": "our DFT code", "known_error": "In our tests on 61 crystals, our DFT code and VASP agreed within 0.05 eV on a centre and 1 point on a share nine times in ten, but another choice of orbitals often changes a share by 10 to 60% of itself, and typically moves a centre by 0.1 eV, or by 0.3 for an early metal's d and 0.7 for a metal's p."}, "notes": ["Our DFT code projects the states on free atoms' orbitals, made orthogonal by Löwdin's method, and our own script averages over energy, so counts and shares are approximate.", "A shell's centre is the mean energy of the middle 80% of its filled states, over all its element's atoms, and its marks are the means around their 10% and 90% points. Its count includes its share of the bonds, so a formally empty shell has one too.", "Energies are from the Fermi level, and states are counted down to −17 eV. A shell may have gaps between its marks, so its centre is a mean and needn't be a level. Weight in a distant band can pull a mark far out, and the centre too.", "Densities of states are of both spins, and are converged to about 5%, except beside narrow peaks and in dips. Those at the Fermi level are averaged over about 0.1 eV, so beside a steep edge they take in its tail.", "The rest of the states lies in shells that aren't named, such as most elements' outer s, or in no orbital, as between the atoms. Most metals' empty p shells aren't projected on, so their neighbours' counts and shares take in part of that weight.", "The d shell of Sc is wide enough to take in part of the neighbours' states, so its weight in the filled states and at the Fermi level can be too high."], "values": {"filled_shells": {"Sc 3d": {"electrons_per_atom": 1.8, "centre_eV": null, "lower_mark_eV": null, "upper_mark_eV": -0.4}, "V 3d": {"electrons_per_atom": 3.8, "centre_eV": -2.55, "lower_mark_eV": null, "upper_mark_eV": -0.4}, "C 2p": {"electrons_per_atom": 3.4, "centre_eV": -3.17, "lower_mark_eV": -4.7, "upper_mark_eV": -1.8}}, "states_at_the_fermi_level_per_eV_per_atom": 0.52, "mean_states_per_eV_per_atom_in_ranges_from_the_fermi_level": {"−1.5 to 0 eV": 0.43, "−0.3 to 0 eV": 0.43, "0 to 0.3 eV": 0.56, "0 to 1.5 eV": 0.53}, "shares_at_the_fermi_level_percent": {"V 3d": 56, "Sc 3d": 29, "C 2p": 9, "the rest": 6}, "states_at_the_fermi_level_per_eV_per_atom_of_its_element": {"Sc 3d": 0.53, "V 3d": 1.02, "C 2p": 0.1}}, "structure": {"cell": {"a": 10.756, "b": 3.155, "c": 5.338, "beta": 108.47}, "sites": [["Sc", "4i", 0.3886, 0, 0.159], ["V", "4i", 0.1511, 0, 0.3343], ["C", "2a", 0, 0, 0], ["C", "4i", 0.2499, 0, 0.73]], "relaxed_in": "r²SCAN", "starting_structure": "a calculated one from the Alexandria database"}, "ground_state": {"method": "r²SCAN", "program": "our DFT code", "energy_above_hull_meV_per_atom": 0, "magnetic_order": "none"}, "notes_on_the_results": {"notes": ["Part of Sc 3d lies far down, among the s bands, which pull its lower mark down to −8.3 eV, and can pull its centre too, which comes out at −2.57 eV, so neither is given as a value.", "Part of V 3d lies far down, among the s bands, which pull its lower mark down to −6.5 eV, so that isn't given as a value.", "Within 1.5 eV of the Fermi level the density of states, per eV and atom and averaged over about 0.1 eV, is highest (0.69) at −0.60 eV. It stays above half of that from −0.97 to +0.38 eV. Within 1.5 eV of the Fermi level it is lowest (0.13) at −1.20 eV."]}, "run_times": {"this_property": ["Our DFT code, r²SCAN single point with density of states (7 atoms, 1,008 k-points, 6,292-point k-mesh for the density of states): 40 s on 16 vCPUs (AMD EPYC)."]}}